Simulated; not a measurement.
{"formula": "BaY(BO3)2", "space_group": "R-3", "property": "plasma frequency and Fermi velocity", "method": {"name": "r²SCAN", "program": "The DFT code and BoltzTraP2 26.3.1", "known_error": "In our tests on 28 metals, its plasma frequencies missed the measured ones by 13% in the median and were mostly too high, most of all in the magnets Fe and FeSn, at 1.7 and 2.6 times the measured."}, "notes": ["BoltzTraP2 interpolated the bands from 892 irreducible k-points. The sums over the Fermi surface are at 300 K, without spin–orbit coupling. The plasma frequency is Drude's, unscreened. All electrons are taken to have one mean free path λ, which isn't calculated. Correlations that make electrons heavier are left out.", "These are the figures of the magnetic order that is given, and can change much with that order.", "The remaining notes are on the crystal's structure and ground state.", "r²SCAN can give a metal moments that are too large, or that the real one lacks, and can choose the wrong order."], "caution": "The crystal's structure or ground state is in some doubt; see the notes after the results.", "structure": {"cell": {"a": 5.284, "c": 17.82}, "sites": [["Ba", "3a", 0, 0, 0], ["Y", "3b", 0, 0, 0.5], ["B", "6c", 0, 0, 0.2426], ["O", "18f", 0.0472, 0.4506, 0.9102]], "relaxed_in": "r²SCAN", "starting_structure": "a calculated one from the Alexandria database"}, "values": {"plasma_frequency_eV": 1.01, "rms_fermi_velocity_1e5_m_per_s": 0.98, "resistivity_times_mean_free_path_1e-16_ohm_m2": 51.2, "lowest_plasma_frequency_eV": 0.6, "highest_plasma_frequency_eV": 1.16, "resistivity_times_mean_free_path_along_best_axis_1e-16_ohm_m2": 39.7, "resistivity_times_mean_free_path_along_worst_axis_1e-16_ohm_m2": 123, "spin_polarisation_of_current_percent": -100}, "ground_state": {"method": "r²SCAN", "program": "dft", "energy_above_hull_meV_per_atom": 107, "magnetic_order": "ferromagnetic", "kind_of_order_is_decided_in_this_method": false}, "notes_on_the_results": {"notes": ["The plasma frequency is 1.16 eV in the ab plane and 0.60 along c, with a root mean square of 1.01.", "The resistivity times λ is 39.7 × 10⁻¹⁶ Ω m² in the ab plane and 123 along c, with a harmonic mean of 51.2.", "The mean plasma frequency is 0.00 eV for the majority spin and 1.01 eV for the minority spin, which add in squares. In these sums the two spins have 0.00 and 0.59 states per eV and atom. With one relaxation time, the current's spin polarisation is 100%, in favour of the minority spin.", "The remaining notes are on the crystal's structure and ground state.", "The magnetic order is undecided, since a rougher run with opposed spins, which are slight within the atomic spheres, ended near or below parallel spins and wasn't followed up.", "The crystal's carriers and moments are those of holes in its anions' p bands. A functional without exact exchange spreads such holes too far, and so can a hybrid on the same symmetric structure. A real crystal would probably trap them, on single anions or in bonds between two, and not be a magnetic metal."]}, "run_times": {"this_property": ["r²SCAN single point with band energies, 5 runs (10 atoms, 675 k-points, spin-polarised): from 14 s (bands at 114 k-points) to 26 s (bands at 892 k-points) on 16 vCPUs (AMD EPYC), summing to 1.9 min.", "BoltzTraP2, band interpolation and Boltzmann transport, 3 runs (10 atoms, 2 bands): from 4 s (114 irreducible k-points) to 8 s (892 irreducible k-points) on 4 vCPUs (AMD EPYC), summing to 16 s.", "Together these used 31 vCPU-minutes."]}}